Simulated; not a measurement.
{"material": "amorphous Si₆₃Al₂₇B₁₀ oxide", "nominal_atomic_percent": {"Al": 9.59, "B": 3.55, "O": 64.48, "Si": 22.38}, "how_its_cells_were_made": "The learned potential PET-MAD-S 1.6 cooled 6 melts of about 100 atoms (starting temperature 4400 to 4500 K) at 120 K/ps, with its pressure corrected to DFT's, to 45% of their starting temperature, and then to 300 K in a few ps. VASP, in r²SCAN+rVV10 without spin, then relaxed each glass's atoms and volume at 0 K. Springs kept the hot anions from pairing. So fast a quench leaves more disorder than a real glass has, and the composition may really crystallise or unmix.", "cell": "Number 4 of 6. One cell's values scatter about the glass's.", "atoms_in_the_cell": {"Al": 9, "B": 3, "O": 62, "Si": 22}, "structure": {"method": "A learned potential's quench, last relaxed in r²SCAN+rVV10 by our DFT code.", "cubic_cell_side_angstrom": 10.842, "positions_angstrom": {"Al": [[4.3, 10.8, 7.57], [8.1, 10.26, 4.27], [2.57, 8.66, 1.69], [2.36, 1.33, 8.57], [8.14, 2.46, 3.76], [4.37, 6.41, 0.61], [8.23, 6.72, 7.59], [6.89, 9.07, 6.93], [10.65, 5.54, 0.63]], "B": [[8.26, 1.42, 6.21], [2.75, 0.69, 0.52], [2.1, 5.85, 2.38]], "O": [[4.97, 0.52, 3.44], [3.1, 1.12, 1.75], [7.44, 2.45, 5.55], [9.41, 2.58, 2.17], [4.86, 2.47, 5.46], [0.61, 10.05, 9.81], [3.1, 1.2, 6.86], [9.04, 5.3, 1.64], [5.18, 7.08, 4.79], [2.71, 1.15, 4.35], [9.15, 1.82, 7.1], [6.63, 7.1, 6.88], [2.91, 6.79, 1.72], [9.41, 0.52, 9.23], [9.75, 10.59, 0.95], [3.64, 3.7, 8.37], [5.82, 2.45, 1.91], [9.36, 5.81, 6.68], [4.11, 5.9, 9.82], [0.48, 0.67, 2.71], [10.29, 3.92, 0.05], [4.2, 5.98, 7.13], [7.58, 3.54, 0.45], [0.76, 5.33, 5.33], [7.43, 0.84, 3.2], [8.72, 8.43, 7.15], [9.53, 6.02, 4.06], [7.23, 8.82, 4.92], [7.7, 4.1, 3.46], [10.54, 10.31, 6.98], [10.67, 7.87, 5.54], [6.14, 3.09, 7.75], [9.48, 9.72, 3.4], [7.06, 8.3, 0.43], [9.18, 8.83, 9.96], [5.93, 10.67, 1.08], [0.07, 6.55, 10.16], [7.97, 0.13, 5.88], [1.91, 5.77, 8.38], [5.29, 3.2, 10.31], [2.41, 1.46, 10.33], [0.81, 8.94, 1.87], [5.37, 9.91, 6.67], [0.75, 1.64, 8.08], [0.4, 7.96, 7.98], [2.48, 3.47, 5.52], [3.11, 9.59, 3.05], [7.9, 6.72, 9.28], [5.41, 5.11, 1.26], [4.51, 8.23, 0.73], [7.22, 6.68, 3.18], [6.12, 4.79, 5.75], [5.93, 8.82, 2.79], [2.83, 10.27, 8.5], [6.82, 9.13, 8.74], [2.24, 7.96, 9.8], [0.81, 3.25, 3.5], [9.63, 1.81, 4.44], [2.61, 5.19, 3.47], [4.57, 1.25, 8.77], [0.87, 5.63, 1.95], [2.77, 10.08, 0.34]], "Si": [[2.11, 9.56, 9.75], [10.24, 0.86, 7.86], [9.91, 10.21, 10.24], [3.39, 0.3, 3.15], [8.33, 5.53, 3.14], [3.28, 2.08, 5.52], [9.05, 3.69, 1.0], [10.29, 6.27, 5.45], [4.95, 2.8, 8.82], [5.46, 6.23, 6.16], [5.99, 3.68, 0.82], [6.02, 0.91, 2.32], [5.85, 9.03, 1.19], [10.66, 2.03, 3.22], [6.1, 3.23, 6.13], [1.1, 7.0, 9.06], [6.37, 7.81, 3.96], [7.68, 8.25, 9.77], [3.48, 5.36, 8.46], [10.31, 8.71, 6.9], [1.62, 4.31, 4.44], [10.58, 10.07, 2.27]]}}, "density": {"method": "The volume that VASP's r²SCAN+rVV10 gave after the learned potential's quench.", "known_error": "It was 4% from the measured density (root mean square) in 45 oxide glasses and dense films.", "g_per_cm3": 2.46}, "thermal_conductivity": {"method": "Calculated by the harmonic theory of Allen and Feldman, in r²SCAN+rVV10 without spin, by our plane-wave PAW DFT code. That relaxed the cell's atoms again at its volume, to 0.003 eV/Å, and found its force constants by perturbation theory, at 500 eV and Γ. They were interpolated to 4×4×4 wavevectors, with the long-ranged forces of the Born charges. A mode's diffusivity sums its couplings to the others by the heat flux, and we gave that sum's delta function a Gaussian's standard deviation of 1.6 meV, which is four spacings of the lower half of the modes. The modes have Bose–Einstein statistics, and the structure is frozen at every temperature. Anharmonicity, the long free paths of sound waves, any electrons' heat and a film's interfaces are left out.", "known_error": "It usually reads low, and it failed its check on films. For about 55 bulk oxide glasses at room temperature, it gave a median 0.8 of the measured value, and 0.65 to 1.1 for eight in ten. About a quarter of those were measured as diffusivities, which we multiplied by our own heat capacities. For 19 oxide and nitride films the median was 0.8 too, but that range was 0.5 to 1.6, and it predicted the changes between one laboratory's films no better than assuming none. In–Zn and In–Ga–Zn oxides read 0.45 to 0.75, and no oxide of Hf or Zr could be checked. Other temperatures are nearly unchecked, and the cold values can be much lower still, as Si₃N₄'s was at 100 K.", "cautions": ["Some of these results are doubtful; see the notes after them."], "at_300_k_w_per_m_k": 0.959, "along_x_y_and_z_at_300_k_w_per_m_k": [0.974, 0.969, 0.934], "by_temperature_w_per_m_k": {"100 K": 0.461, "150 K": 0.652, "200 K": 0.787, "250 K": 0.886, "300 K": 0.959, "400 K": 1.06, "500 K": 1.12, "600 K": 1.16}, "notes_on_the_results": {"cautions": ["In this cell, some interpolated modes away from Γ are imaginary, and are left out."]}}, "dielectric_response": {"method": "Perturbation theory in r²SCAN+rVV10 by our DFT code, on a shifted 2×2×2 mesh, with the ions' part from the harmonic modes at Γ. One soft mode can dominate that part in a cell.", "known_error": "These weren't themselves checked against measurements. In 356 oxide cells both constants were a median 2% above those of a method in VASP, whose static constant erred by about 25% against measured oxides. That one was 1.6 to 1.8 times too high for five of nine films with much La or Zr, and only 0.4 to 0.6 of the four highest measured constants, those of Nb₂O₅, SrTa₂O₆, LaLuO₃ and a bismuth borate.", "electronic_dielectric_constant": 2.33, "static_dielectric_constant": 5.52, "mean_born_charges_e": {"Al": 2.75, "B": 2.18, "O": -1.64, "Si": 3.21}}, "run_times": ["r²SCAN+rVV10 relaxation, perturbation theory with a field and Allen–Feldman sums in our DFT code (96 atoms): 421 s on 16 vCPUs (AMD EPYC)."]}